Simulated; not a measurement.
{"fragment": "CH3NH", "formula": "CH4N", "face": "η₂-CuAl(001)", "about": "Part of a network of reactions for the thermal atomic layer deposition of CuAl on itself. The slab was cut from the crystal at rev-vdW-DF2's lattice (a = 12.064, b = 4.085, c = 6.914 Å), and is 11.3 Å thick, with its lowest 70% of atoms held and Al and Cu outermost. That cell is monoclinic, with β = 124.9°. In rev-vdW-DF2 it had the lowest surface energy of 43 endings of 6 low-index faces that aren't polar, each in its smallest cell, at chemical potentials midway between those of the film's equilibria with its two neighbouring solids. In rev-vdW-DF2's tests of this slab with Cl, CO and an adatom, a finer k-mesh than the energies' moved an energy of adsorption by up to 0.02 eV (1.6%), a wider cell (where the site was the same) by 0.01 eV (1.1%), and more held layers by 0.05 eV (3.6%), where the percentages are of those energies' mean size. The film is taken to be this form of the crystal, though it may grow in another, or be amorphous.", "method": "Plane-wave PAW DFT. rev-vdW-DF2 made the structures and vibrations, from starts that learned potentials proposed, and r²SCAN+rVV10, optB88-vdW and RPBE are single points on those structures. optB88-vdW is close kin to rev-vdW-DF2, so their agreement shows little, and RPBE has no dispersion, so it binds large fragments too weakly. A star marks what is adsorbed. Each fragment is alone in its cell on a clean face, where a film that grows is crowded and rough. Energies are electronic, with no zero-point energy unless they say so. The slab is Al60Cu55, with its lowest 80 atoms held, in a cell of 1.23 nm² by 27.5 Å, with a dipole correction. Its k-mesh is 2×2 shifted for structures and 3×3 shifted for energies, which are extrapolated from a Gaussian smearing of 0.2 eV. Each energy had a search for lower electronic states. rev-vdW-DF2's also tested for a magnet, and the other methods have spin only where it found one. Free molecules and solids were relaxed in rev-vdW-DF2 too, in cells and meshes of their own, and each method has one cutoff for them and the slab. Atoms count as bonded within 1.22 times the sum of their covalent radii plus 0.1 Å, and hollows of different stacking aren't told apart. Wavenumbers are with the slab held still, so by the reduced mass the stretch of a bond to one of its atoms is too low, by up to about half where that atom is much the lighter.", "search": "The learned potential PET-MAD relaxed 40 starts, which were made by docking it at random sites. It then tried 16 changes to the lowest. Another learned potential relaxed 96 more starts. DFT relaxed 4 of the proposed structures.", "known_errors": ["Against 9 binding energies of H, O and small molecules on Ru, Rh and Ir, derived from measurements, the mean absolute error was 0.33 eV (29% of the mean size) in rev-vdW-DF2, 0.49 (43%) in r²SCAN+rVV10, 0.33 (29%) in optB88-vdW and 0.29 (25%) in RPBE. In rev-vdW-DF2, all of them were too strong. RPBE's error is mostly that of NH₃ and two alkanes, which it binds too weakly or not at all. In rev-vdW-DF2, 7 differences between them of over 0.2 eV (0.61 on average) were 25% off, and 100% had the right sign. So rev-vdW-DF2 missed our pass mark (0.2 eV and 25%, with differences under 50% off and 85% right in sign). Trends between faces are barely tested. No measured case had a halogen, a precursor or a large ligand, or was on Mo or a compound.", "A random 75 early fragments were searched again, about three times as hard and from another seed. In rev-vdW-DF2 that found a state over 0.1 eV lower (3% of a mean formation energy) in 6 of them, by at most 0.8 eV. The larger ones among them had had about 50 to 65 starts on PET-MAD, where later ones have 112."], "formation_energy_eV": {"reaction": "CH4(g) + NH3(g) → CH3NH* + 1.5 H2(g)", "rev-vdW-DF2": -0.32, "r²SCAN+rVV10": -0.18, "optB88-vdW": -0.44, "RPBE": 0.36, "range": "0.80 eV, 246% of their mean size (0.26 eV without RPBE)", "signs": "differ, but only by RPBE's"}, "in_rev-vdW-DF2": {"bonded": "N to 2 Al", "bonds_to_the_slab_Å": {"N5–Al(s)": [2.05, 2.06]}, "own_bonds_Å": {"C1–H2": 1.1, "C1–H3": 1.1, "C1–H4": 1.1, "C1–N5": 1.48, "N5–H6": 1.03}, "bader_charge_e": -0.86, "bader_charges_e": {"C1": 0.29, "H2": 0.0, "H3": 0.0, "H4": 0.01, "N5": -1.5, "H6": 0.33}, "work_function_eV": {"clean": 4.09, "with_it": 3.76}, "largest_move_of_a_slab_atom_Å": 0.55, "wavenumbers_cm-1": "105 141 191 257 341 378 863 983 1006 1108 1287 1391 1435 1447 2914 2974 2987 3296", "poses_and_their_eV_above_it_on_the_structures_mesh": [["N to 2 Al", 0.0], ["N to 1 Al", 0.43], ["N to 1 Al and 1 Cu", 0.48]], "structure_Å": "C1 0.00 0.00 2.66; H2 0.01 -0.92 3.26; H3 1.01 0.17 2.26; H4 -0.24 0.85 3.32; N5 -0.96 -0.11 1.53; H6 -1.90 -0.23 1.92; Al(s) -0.99 1.44 0.17; Al(s) -0.80 -1.68 0.22"}, "run_times": ["a search for a fragment's poses with the learned potential PET-MAD (121 atoms): 347 s on 16 vCPUs (Intel Xeon).", "relaxations with a learned potential, and not DFT (121 atoms): 15 s on one shared H100.", "rev-vdW-DF2 relaxation of a slab, 5 runs (115 to 121 atoms): 84 to 145 s each on 16 vCPUs (AMD EPYC, Intel Xeon).", "rev-vdW-DF2 single point on a slab, with a search for lower electronic states, 3 runs (115 to 121 atoms): 61 to 696 s each on 16 vCPUs (AMD EPYC, Intel Xeon).", "r²SCAN+rVV10 single point on a slab, with a search for lower electronic states, 2 runs (115 to 121 atoms): 171 to 481 s each on 16 vCPUs (AMD EPYC, Intel Xeon).", "optB88-vdW single point on a slab, with a search for lower electronic states, 2 runs (115 to 121 atoms): 84 to 266 s each on 16 vCPUs (Intel Xeon).", "RPBE single point on a slab, with a search for lower electronic states, 2 runs (115 to 121 atoms): 43 to 45 s each on 16 vCPUs (AMD EPYC).", "rev-vdW-DF2 force constants of an adsorbate by finite differences in the DFT code (121 atoms): 655 s on 16 vCPUs (AMD EPYC)."]}